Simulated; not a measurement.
{"formula": "BaSiN2", "space_group": "Cmce", "property": "point defect", "of": {"defect": "Si on N's site", "site": ["N", "8f", 0, 0.1012, 0.4201]}, "method": {"name": "r²SCAN supercell at one k-point, searched from several starting structures in PBEsol, relaxed in VASP, given its energies by single points in our DFT code, corrected for its size, and set against HSE06's band edges", "program": "VASP 6.6.1 for the supercells' structures, with our DFT code for their energies, our DFT code for the band edges and the permittivity, and pydefect 0.10.1 for the correction", "known_error": "This sort of defect wasn't checked systematically, but donors' levels deeper than 0.1 eV were 0.4 eV from measured ones on average, and anion vacancies' 0.6 eV; formation energies were 0.5 eV off for Schottky and Frenkel pairs, nearly all in halides, and a like calculation of neutral oxygen vacancies was 0.8 eV off. All those tests but the oxygen vacancies' had VASP's energies for the supercells, and not our DFT code's. The cells weren't relaxed again in our DFT code, which would usually change the energies only slightly. A capture's relaxation and emission peak are more sensitive to that."}, "notes": ["N₂ is taken as no richer than at 1000 K and 1 bar, and all else is at 0 K.", "The remaining notes are on the crystal's structure and ground state.", "The gap in r²SCAN is typically 20 to 30% too narrow, by our tests."], "caution": "Some of these results are doubtful; see the notes after them.", "structure": {"cell": {"a": 5.612, "b": 11.447, "c": 7.594}, "sites": [["Ba", "8f", 0, 0.1639, 0.0639], ["Si", "8f", 0, 0.0487, 0.6402], ["N", "8e", 0.25, 0.4045, 0.25], ["N", "8f", 0, 0.1012, 0.4201]], "relaxed_in": "r²SCAN", "starting_structure": "a measured one from the Crystallography Open Database"}, "values": {"host_band_gap_eV": 4.12, "stable_charges": null, "transition_levels": [{"charges": "+3/0", "above_valence_band_eV": null, "below_conduction_band_eV": null}, {"charges": "0/-1", "above_valence_band_eV": 2.13, "below_conduction_band_eV": 1.99}], "formation_energy_with_fermi_level_at_valence_band_top_eV": {"+3": null, "+2": null, "+1": null, "0": 4.05, "-1": 6.18}, "formation_energy_with_fermi_level_in_mid_gap_eV": 4.05, "growth_for_these_energies": {"favours_the_defect": "most", "chemical_potentials_from_elements_at_0_K_eV": {"Si": -0.28, "N": -2.19}, "in_equilibrium_with": ["solid Ba₂Si₅N₈ from the Materials Project", "solid Ba₃Si₄ from the Materials Project"]}, "opposite_growth": {"chemical_potentials_from_elements_at_0_K_eV": {"Si": -3.04, "N": -1.03}, "in_equilibrium_with": ["N₂ gas at 1000 K and 1 bar", "solid Ba₁₂N₇ from our own calculations"], "adds_to_formation_energy_eV": 3.92}, "unpaired_electrons": {"+3": null, "0": 1, "-1": 0}, "capture_of_a_carrier": {"charge_before": -1, "captures": "hole", "zero_phonon_line_eV": 2.13, "relaxation_energy_eV": 0.45, "mean_phonon_energy_meV": 72, "huang_rhys_factor": null, "classical_barrier_to_nonradiative_capture_eV": null, "emission_peak_if_radiative_eV": 1.68, "emission_width_at_300_K_eV": 0.45}}, "ground_state": {"method": "r²SCAN", "program": "our DFT code", "energy_above_hull_meV_per_atom": 0, "magnetic_order": "none"}, "notes_on_the_results": {"notes": ["Charges from +3 to −1 were calculated, in a supercell of 64 atoms whose images lie 9.9 Å apart. There, at one mean-value k-point, away from Γ, VASP relaxed 17 defect structures with PBEsol, and then, with r²SCAN, the best at each charge that the defect held. A relaxation stops, often at its first step in the second functional, once it is predicted to gain under 4 meV more in the first or 8 meV in the second, and that gain is counted. One that runs out of steps may have up to 50 meV left. The size correction (after Kumagai and Oba) uses a static permittivity of 14.2 to 15.8 by axis. Of two sites it is on the one that is lowest at a charge of −1, by 0.09 eV in PBEsol. Its other charges were started only there, and on another site its levels may differ.", "Aligned by the mean electrostatic potential, HSE06's valence-band top lies 0.57 eV below r²SCAN's, and its conduction-band bottom 0.21 eV above r²SCAN's, whose gap is 3.34 eV with the supercell's settings. Unless it is said below, a deep level stays put while those edges move, so its depth changes by that edge's shift.", "The formation energies and levels are from single points in our DFT code with r²SCAN, at the same k-point, on the structures that VASP relaxed: the perfect cell's and the defect's at charges of +3, +2, +1, 0 and −1, and also as the trapped hole distorts it. The elements' energies are our DFT code's too, as the chemical potentials are. The structures, the spins, the orbitals that decide which states count and the relaxation that follows a capture are VASP's. So are r²SCAN's own gap and band edges above.", "At a charge of −1, it has 2 Si at 2.22 Å and 4 Ba at 2.81 to 3.02 Å, where N had 2 Si at 1.78 Å and 4 Ba at 2.80 to 2.90 Å, and lies 0.5 Å off the site. At a charge of 0, with one unpaired electron and 46% of the atoms' spin on one Si, it has 2 Si at 2.26 Å and 4 Ba at 2.86 to 3.04 Å, where N had 2 Si at 1.78 Å and 4 Ba at 2.80 to 2.90 Å, and lies 0.5 Å off the site. At a charge of +3, it has 2 N at 1.85 to 1.91 Å, where N had 2 Si at 1.78 Å (of which 2 Si are now 2.28 to 2.30 Å away), and lies 1.0 Å off the site, and one Ba atom has moved 0.8 Å away from the defect's site.", "At a charge of −1 the defect can capture a hole from the valence-band top, which frees 2.13 eV. The atoms then move, by 1.6 amu^½ Å in mass-weighted distance, and give 0.45 eV to phonons, so the emission peaks at 1.68 eV. Of that relaxation, 0.26 eV is the correction for the cell's size, mostly for the ions' polarisation beyond it. The motion and its forces are only those within the cell. By the forces that set off that motion, the phonons' mean energy is 72 meV. That makes the band 0.42 eV wide at half its height in the cold, and 0.45 eV at 300 K. The classical barrier to capture and the Huang–Rhys factor are too sensitive to the small forces that were left on the initial structure to be given. Any error in HSE06's gap passes into these energies. Stiff modes rule the phonons' mean energy, so a Huang–Rhys factor made from it would be a lower bound. In our tests in GaN, this method's emission peaks were 0.15 to 0.9 eV too low.", "A separate search, for the crystal's doping limits, found this defect lower at a charge of +1 (for a charged state, that is VASP's energy plus the two codes' difference in this study), though perhaps on another site. So a stable charge or a level may be missing or wrong here.", "The size correction reaches 1.6 eV, so the energy at a charge of +3 is less sure. No charge more positive than +3 was calculated, though it may reach one, so a level may be missing, and the formation energy too high. Only the nearest neighbours are listed, so longer bonds may be left out. HSE06 often makes so wide a gap too narrow, by a few tenths of an eV or, in the widest, by over 2 eV, so levels may lie further from one edge or both than is given, and one just inside the true gap may be missed. The edges' error also passes into the formation energies of charged states, and of those with a shallow or localised carrier.", "With two or more holes, this defect may have a lower structure than the search found, since the atoms around it can then bond or move in more ways than were tried. So the values that this is likeliest to change aren't given, and the others are for the structures that were found."]}, "run_times": {"this_property": ["Our DFT code, r²SCAN single point, 8 runs: from 7 s (16 atoms, 45 k-points) to 43 s (64 atoms, 1 k-point, spin-polarised) on 4 vCPUs, summing to 3.5 min.", "Our DFT code, HSE06 single point with band energies (16 atoms, 32 k-points, bands at 4 k-points): 44 s on 16 vCPUs (AMD EPYC).", "Our DFT code, r²SCAN single point with band energies, 2 runs (16 atoms, 90 k-points): 12 s (bands at 4 k-points) and 14 s (bands at 14 k-points) on 4 vCPUs.", "Our DFT code, r²SCAN DFPT Γ-point phonons, permittivity and Born charges with their ground state (16 atoms, 45 k-points, further k-points of its own for the field's response): 33 s on 16 vCPUs (AMD EPYC).", "pydefect, finite-size charge corrections, 27 runs: 2 to 6 s each on 4 vCPUs, summing to 81 s.", "Its runs, timed or not, include those on the perfect crystal, and any on an element, but not those behind its hull of competing phases."]}}